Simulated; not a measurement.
{"formula": "Sr3Fe2O6", "space_group": "I4/mmm", "property": "altermagnetism and spin splitting", "method": {"name": "r²SCAN+U (U = 2.5 eV on Fe)", "program": "dft", "known_error": "Its classing of a given order agreed with a second analysis for all 137 antiferromagnets in our tests, so it is as sure as the calculated order and structure."}, "notes": ["The remaining notes are on the crystal's structure and ground state.", "In our tests on oxides, the gap in r²SCAN with a U missed measured ones by 0.5 eV on average, and was about as often too wide as too narrow.", "r²SCAN+U can choose the wrong magnetic order, or give one to a crystal that really has none."], "caution": "The crystal's structure or ground state is in some doubt; see the notes after the results.", "structure": {"cell": {"a": 3.899, "c": 20.02}, "sites": [["Sr", "2a", 0, 0, 0], ["Sr", "4e", 0, 0, 0.1805], ["Fe", "4e", 0, 0, 0.3977], ["O", "4e", 0, 0, 0.3033], ["O", "8g", 0, 0.5, 0.0843]], "relaxed_in": "r²SCAN+U (U = 2.5 eV on Fe)", "starting_structure": "a calculated one from the Materials Project"}, "values": {"is_altermagnet": false, "largest_spin_moment_within_a_sphere_μB": 3.73}, "ground_state": {"method": "r²SCAN+U", "program": "dft", "energy_above_hull_meV_per_atom": 0, "magnetic_order": "antiferromagnetic"}, "notes_on_the_results": {"notes": ["In the calculated order, spins are opposed in all of the Fe–Fe pairs at 3.90 Å and in all at 4.10 Å. The real crystal's pattern can be another.", "It isn't an altermagnet, since a translation takes one spin's atoms to the other's, which makes the two spins' bands the same at every k-point. None of the orders that were searched is one.", "The remaining notes are on the crystal's structure and ground state.", "Learned potentials relaxed some other structures of this formula and put them higher, and DFT didn't calculate them, so one may still be lower."]}}